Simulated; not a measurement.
{"formula": "InGa3N4", "space_group": "P3m1", "property": "dielectric response", "method": {"name": "r²SCAN perturbation theory, at 0 K", "program": "dft", "known_error": "In our tests against measurements, in r²SCAN, electronic permittivities of main-group and closed-shell compounds were typically 4% too high (65 crystals), and static ones under 20 were 4% off (85, mostly measured at room temperature)."}, "notes": ["In our tests on crystals that have gaps under 1.5 eV and no Pb or Bi, the electronic permittivity was up to 40% off.", "The indices and the reflectance, at normal incidence, hold well below the gap and above the vibrations, and the polarisability is by Clausius and Mossotti's relation. A single permittivity is a mean over directions, and the single index and the reflectance follow from the mean electronic permittivity. The principal indices are listed lowest first, and the birefringence is their spread.", "Tensors have x along a and y in the plane of a and b, and a Born tensor is that of the atom at its site's listed position, with a row for each direction of the field. An element's sites are numbered in the structure's order.", "The listed frequencies are harmonic, at Γ and transverse, with each degenerate set given once. Stability away from Γ wasn't calculated.", "The static permittivity is for a cell that keeps its shape, so it leaves out any part from a piezoelectric strain."], "caution": "Some of these results are doubtful; see the notes after them.", "structure": {"cell": {"a": 3.267, "c": 10.718}, "sites": [["In", "1a", 0, 0, 0], ["Ga", "1a", 0, 0, 0.4997], ["Ga", "1b", "1/3", "2/3", 0.2605], ["Ga", "1b", "1/3", "2/3", 0.7387], ["N", "1a", 0, 0, 0.2031], ["N", "1a", 0, 0, 0.6814], ["N", "1b", "1/3", "2/3", 0.4422], ["N", "1b", "1/3", "2/3", 0.9181]], "relaxed_in": "r²SCAN", "starting_structure": "a calculated one from the Alexandria database"}, "values": {"static_permittivity": 10.9, "electronic_permittivity": 6.13, "ionic_permittivity": 4.8, "refractive_index": 2.48, "principal_refractive_indices": [2.456, 2.456, 2.512], "birefringence": 0.055, "reflectance_below_the_gap": 0.18, "electronic_polarisability_Å3_per_formula_unit": 14.9, "static_permittivity_tensor": [[10.8, 0, 0], [0, 10.8, 0], [0, 0, 11.2]], "electronic_permittivity_tensor": [[6.03, 0, 0], [0, 6.03, 0], [0, 0, 6.31]], "born_charges_e": [{"site": "In", "mean": 2.71, "tensor": [[2.76, 0, 0], [0, 2.76, 0], [0, 0, 2.62]]}, {"site": "Ga1", "mean": 2.78, "tensor": [[2.67, 0, 0], [0, 2.67, 0], [0, 0, 3.01]]}, {"site": "Ga2", "mean": 2.69, "tensor": [[2.71, 0, 0], [0, 2.71, 0], [0, 0, 2.64]]}, {"site": "Ga3", "mean": 2.8, "tensor": [[2.63, 0, 0], [0, 2.63, 0], [0, 0, 3.13]]}, {"site": "N1", "mean": -2.71, "tensor": [[-2.76, 0, 0], [0, -2.76, 0], [0, 0, -2.6]]}, {"site": "N2", "mean": -2.78, "tensor": [[-2.69, 0, 0], [0, -2.69, 0], [0, 0, -2.94]]}, {"site": "N3", "mean": -2.79, "tensor": [[-2.7, 0, 0], [0, -2.7, 0], [0, 0, -2.97]]}, {"site": "N4", "mean": -2.7, "tensor": [[-2.61, 0, 0], [0, -2.61, 0], [0, 0, -2.88]]}], "infrared_active_frequencies_cm-1": [79, 102, 133, 203, 228, 314, 496, 506, 512, 522, 560, 652, 696, 725], "permittivity_that_each_adds": [0.04, 0.01, 0.0, 0.0, 0.02, 0.0, 1.39, 1.21, 0.07, 1.52, 0.44, 0.09, 0.0, 0.01], "other_optical_frequencies_cm-1": [], "highest_polar_longitudinal_frequency_cm-1": 735}, "ground_state": {"method": "r²SCAN", "program": "dft", "energy_above_hull_meV_per_atom": 64, "magnetic_order": "none"}, "notes_on_the_results": {"notes": ["The k-mesh may be coarse for the vibrations. It wasn't refined further, since a small error in their forces would change the static permittivity by under 4%.", "The least direct gap is only 1.07 eV in r²SCAN, whose gaps are usually too narrow, so the electronic permittivity and the figures that follow from it may be too large. In our tests r²SCAN's ε∞ was 7% above measurement in GaAs, but 29% in Cu₂O, whose band edge has d states.", "Of the 4.80 that the ions add to the mean permittivity, 1.52 comes from the vibration at 522 cm⁻¹ (kinetic energy 85% N and 13% Ga), 1.39 from that at 496 cm⁻¹ (84% N and 16% Ga) and 1.21 from that at 506 cm⁻¹ (86% N and 14% Ga). The polar vibrations' mean frequency, weighted by what each adds and taken over inverse squares, is 514 cm⁻¹. That leaves out those under 496 cm⁻¹, which together add only 0.08.", "The lowest optical vibration's kinetic energy is 51% In, 37% Ga and 12% N, and the highest one's 92% N.", "The remaining notes are on the crystal's structure and ground state.", "At its size, the gap in r²SCAN is typically 20 to 40% too narrow, by our tests, and can be under half the real one."]}, "run_times": {"this_property": ["r²SCAN DFPT Γ-point phonons, permittivity and Born charges with their ground state (8 atoms, 225 k-points, 972-point k-mesh for the density and further k-points of its own for the field's response): 68 s on 16 vCPUs (AMD EPYC)."]}}